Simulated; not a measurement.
{"step": "SiICH3* → SiCH3* + I*", "face": "NbSi₂(10-12)", "about": "Part of a network of reactions for the thermal atomic layer deposition of NbSi2 on itself. The slab was cut from the crystal at rev-vdW-DF2's lattice (a = 4.810, c = 6.607 Å), and is 7.6 Å thick, with its lowest 52% of atoms held and Si outermost. In rev-vdW-DF2 it had the lowest surface energy, by only 1 to 3%, of 24 endings of 6 low-index faces that aren't polar, each in its smallest cell, at chemical potentials midway between those of the film's equilibria with its two neighbouring solids. In rev-vdW-DF2's tests of this slab with Cl, CO and an adatom, a finer k-mesh than the energies' moved an energy of adsorption by up to 0.006 eV (0.5%), a wider cell (where the site was the same) by 0.01 eV (1.0%), and more held layers by 0.03 eV (2.5%), where the percentages are of those energies' mean size.", "method": "Plane-wave PAW DFT in our DFT code. rev-vdW-DF2 made the structures and vibrations, from starts that learned potentials proposed, and r²SCAN+rVV10, optB88-vdW and RPBE are single points on those structures. optB88-vdW is close kin to rev-vdW-DF2, so their agreement shows little, and RPBE has no dispersion, so it binds large fragments too weakly. A star marks what is adsorbed. Each fragment is alone in its cell on a clean face, where a film that grows is crowded and rough. Energies are electronic, with no zero-point energy unless they say so. The slab is Nb27Si60, with its lowest 45 atoms held, in a cell of 1.53 nm² by 25 Å, with a dipole correction. Its k-mesh is 2×2 shifted for structures and 3×3 shifted for energies, which are extrapolated from a Gaussian smearing of 0.2 eV. Each energy had a search for lower electronic states. rev-vdW-DF2's also tested for a magnet, and the other methods have spin only where it found one. Wavenumbers are with the slab held still, so by the reduced mass the stretch of a bond to one of its atoms is too low, by up to about half where that atom is much the lighter. Reactants and products are each at their lowest found, and apart, from runs that aren't among those timed here. Atoms count as bonded within 1.22 times the sum of their covalent radii plus 0.1 Å, and hollows of different stacking aren't told apart.", "search": "The learned potential PET-MAD began 18 scans and 40 guesses with the bonds half made, and refined the lowest, which it also tried at 24 other places. Another learned potential climbed from 32 copies of the lowest tops. DFT tried 3 of the lowest paths, and a lower one may exist. Moves between sites and conformers are taken to be faster than the step. One calculator jumped between all these structures, which is the likely cause of any warning on its trajectory's energy.", "known_errors": ["Against 15 barriers of small molecules on Ru, Rh, Ir and NiAl, derived from measurements (three are those of functionals that match molecular beams, one of them RPBE), the mean absolute error was 0.41 eV (46% of the mean size) in rev-vdW-DF2, 0.50 (55%) in r²SCAN+rVV10, 0.35 (39%) in optB88-vdW and 0.16 (18%) in RPBE. On average rev-vdW-DF2 put the 7 from the gas 0.56 eV (77%) too low, the 5 splittings on the surface 0.29 eV (31%) too low and the 3 recombinations 0.28 eV (22%) too high. In rev-vdW-DF2, 29 differences between them of over 0.2 eV (0.87 on average) were 58% off, and 86% had the right sign. So rev-vdW-DF2 missed our pass mark (0.2 eV and 25%, with differences under 50% off and 85% right in sign). RPBE met it. Trends between faces are barely tested. No measured case had a halogen, a precursor or a large ligand, or was on Mo or a silicide.", "A random 162 steps were searched again on PET-MAD alone, about three times as hard and from another seed. In rev-vdW-DF2 its top was over 0.1 eV lower (about 14% of a typical barrier) in 24, and that much higher in 11. Only 10 of the lower ones were converged saddles that lead to the products, and those were at most 0.5 eV lower.", "As a test of the program alone, VASP made r²SCAN+rVV10 single points on the same structures for 1099 steps of smaller fragments without spin. Its barriers differed from our DFT code's by a mean 0.004 eV (0.6% of their mean size), and by at most 0.03."], "outcome": "The top is a saddle that was converged on DFT's forces, with a negative curvature along its mode. DFT relaxations from its two sides gave the structures before and after it. Those could stop at 0.05 eV/Å, so either may be a shelf and no true minimum.", "top_above_the_reactants_eV": {"rev-vdW-DF2": 0.02, "r²SCAN+rVV10": 0.04, "optB88-vdW": 0.01, "RPBE": 0.01, "range": "0.03 eV, of values near zero (0.03 eV without RPBE)"}, "reaction_energy_eV": {"rev-vdW-DF2": -0.98, "r²SCAN+rVV10": -1.05, "optB88-vdW": -0.93, "RPBE": -0.98, "range": "0.12 eV, 12% of their mean size (0.12 eV without RPBE)", "signs": "agree"}, "rates": {"about": "By transition-state theory, at kT/h over the highest in free energy of the top and the two sides, with no tunnelling, diffusion or count of equivalent paths. Where two fragments meet, a constant is per site, and is to be multiplied by both coverages. The adsorbate's atoms vibrate harmonically on a rigid slab, with imaginary modes and those under 50 cm⁻¹ raised to that, which understates the entropy of what is loosely bound.", "°C": [200, 300, 400], "forward": {"rev-vdW-DF2_zero_point_change_to_the_top_eV": -0.01, "rev-vdW-DF2_prefactor_over_the_top_at_300_°C_per_s": "4.0e+12", "log10_rate_constant_per_s": {"rev-vdW-DF2": [12.5, 12.5, 12.5], "r²SCAN+rVV10": [12.3, 12.4, 12.4], "optB88-vdW": [12.6, 12.6, 12.7], "RPBE": [12.6, 12.6, 12.6], "range": [0.3, 0.2, 0.3], "range_without_RPBE": [0.3, 0.2, 0.3]}}, "backward": {"rev-vdW-DF2_zero_point_change_to_the_top_eV": -0.01, "rev-vdW-DF2_prefactor_over_the_top_at_300_°C_per_s": "6.0e+12", "log10_rate_constant_per_s": {"rev-vdW-DF2": [2.2, 4.1, 5.4], "r²SCAN+rVV10": [1.3, 3.3, 4.8], "optB88-vdW": [2.9, 4.6, 5.8], "RPBE": [2.4, 4.2, 5.5], "range": [1.6, 1.3, 1.0], "range_without_RPBE": [1.6, 1.3, 1.0]}}}, "in_rev-vdW-DF2": {"apart": {"SiICH3*": "Si to 2 Nb and 1 Si; I to 1 Nb and 1 Si", "SiCH3*": "Si to 2 Nb and 2 Si", "I*": "I to 1 Nb and 1 Si"}, "along_the_path": {"before": {"eV_against_the_top_on_the_structures_mesh": 0.0, "parting_Si5–I6_Å": 2.74, "bonded": "Si to 1 Nb and 1 Si; I to 1 Nb and 1 Si"}, "top": {"eV_against_the_top_on_the_structures_mesh": 0.0, "parting_Si5–I6_Å": 2.89, "bonded": "Si to 1 Nb and 1 Si; I to 1 Nb and 1 Si"}, "after": {"eV_against_the_top_on_the_structures_mesh": -0.35, "parting_Si5–I6_Å": 4.08, "bonded": "Si to 1 Nb and 2 Si; I to 1 Nb and 1 Si"}}, "at_the_top": {"bonds_to_the_slab_Å": {"Si5–Si(s)": [2.4], "Si5–Nb(s)": [2.48], "I6–Si(s)": [2.88], "I6–Nb(s)": [3.02]}, "own_bonds_Å": {"C1–H2": 1.1, "C1–H3": 1.1, "C1–H4": 1.1, "C1–Si5": 1.89, "Si5–I6": 2.89}, "bader_charge_e": -0.23, "bader_charges_e": {"C1": -0.72, "H2": 0.04, "H3": 0.04, "H4": 0.04, "Si5": 0.75, "I6": -0.38}, "work_function_eV": {"clean": 4.98, "with_it": 4.48}, "d_band_centre_of_the_bonded_atoms_when_clean_eV": 0.62, "largest_move_of_a_slab_atom_Å": 0.17, "wavenumbers_cm-1": "35i 16 55 75 83 103 162 180 259 681 728 749 1212 1386 1393 2940 3018 3046", "structure_Å": "C1 0.00 0.00 2.99; H2 0.47 0.99 2.94; H3 -1.05 0.12 3.31; H4 0.54 -0.62 3.71; Si5 0.03 -0.74 1.25; I6 -0.05 -3.50 2.10; Nb(s) -0.40 -0.63 -1.19; Si(s) 2.06 -1.16 0.06; Nb(s) 1.02 -3.56 -0.72; Si(s) -1.32 -4.80 -0.13"}}, "run_times": ["a search for a fragment's poses with the learned potential PET-MAD (93 atoms): 432 s on 16 vCPUs (AMD EPYC).", "a search for a step's saddles with the learned potential PET-MAD (93 atoms): 502 s on 16 vCPUs (AMD EPYC).", "rev-vdW-DF2 search for a saddle and its ends in our DFT code, with the learned potential PET-MAD choosing the steps, 2 runs (93 atoms): 543 to 583 s each on 16 vCPUs (AMD EPYC, Intel Xeon).", "rev-vdW-DF2 relaxation of a slab in our DFT code (87 atoms): 33 s on 16 vCPUs (AMD EPYC).", "rev-vdW-DF2 single point on a slab in our DFT code, with a search for lower electronic states, 3 runs (87 to 93 atoms): 16 to 240 s each on 16 vCPUs (AMD EPYC).", "r²SCAN+rVV10 single point on a slab in our DFT code, with a search for lower electronic states, 2 runs (87 to 93 atoms): 89 to 148 s each on 16 vCPUs (AMD EPYC).", "optB88-vdW single point on a slab in our DFT code, with a search for lower electronic states, 2 runs (87 to 93 atoms): 48 to 68 s each on 16 vCPUs (AMD EPYC).", "RPBE single point on a slab in our DFT code, with a search for lower electronic states, 2 runs (87 to 93 atoms): 24 to 41 s each on 16 vCPUs (AMD EPYC).", "searches for saddles and their ends with a learned potential, and not DFT (93 atoms): 28 s on one shared H100.", "rev-vdW-DF2 force constants of an adsorbate by finite differences in our DFT code (93 atoms): 1,823 s on 16 vCPUs (Intel Xeon)."]}